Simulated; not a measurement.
{"formula": "Hf3Ru4Sn", "space_group": "Pmmm", "property": "Mössbauer parameters", "of": {"nucleus": "99Ru"}, "method": {"name": "r²SCAN", "program": "dft", "known_error": "In our tests its isomer shifts missed 11 measured ones by 0.06 mm/s on average, of a range of 1.9."}, "notes": ["The parameters are for atoms at rest. Velocities are for the γ ray of 89.4 keV. The coupling is eQVzz, for the excited level's tabulated quadrupole moment Q of +231 mb (Stone, IAEA, INDC(NDS)-0833, 2021). A site's number counts its element's sites in the structure's order.", "The isomer shift is against Ru metal, from the density at the nucleus by a straight line that is fitted to the measured shifts of 11 sites. Four of those are complex ions, which we calculated in salts of our own choice. We haven't compared this nucleus's calculated couplings with measured ones.", "Spin–orbit coupling is left out, which can move the gradients at and beside Hf and Sn. In our tests it moved some heavy elements' by next to nothing, and Bi's in Bi₂Se₃ by over half.", "Where the asymmetry is near 1, the signs and Vzz's axis say little."], "caution": "Some of these results are doubtful; see the notes after them.", "structure": {"cell": {"a": 3.25, "b": 4.521, "c": 9.098}, "sites": [["Hf", "1a", 0, 0, 0], ["Hf", "2r", 0, 0.5, 0.254], ["Ru", "1f", 0.5, 0.5, 0], ["Ru", "1h", 0.5, 0.5, 0.5], ["Ru", "2s", 0.5, 0, 0.2485], ["Sn", "1c", 0, 0, 0.5]], "relaxed_in": "r²SCAN", "starting_structure": "a calculated one from the Alexandria database"}, "values": {"sites": {"Ru1": {"isomer_shift_mm_per_s": -0.12, "quadrupole_coupling_mm_per_s": -0.05, "Vzz_1e21_V_per_m2": -0.62, "asymmetry": 0.86, "Vzz_axis": "along c"}, "Ru2": {"isomer_shift_mm_per_s": -0.51, "quadrupole_coupling_mm_per_s": -0.2, "Vzz_1e21_V_per_m2": -2.55, "asymmetry": 0.96, "Vzz_axis": "along b"}, "Ru3": {"isomer_shift_mm_per_s": -0.29, "quadrupole_coupling_mm_per_s": 0.11, "Vzz_1e21_V_per_m2": 1.37, "asymmetry": 0.97}}, "mean_isomer_shift_mm_per_s": -0.3}, "ground_state": {"method": "r²SCAN", "program": "dft", "energy_above_hull_meV_per_atom": 37, "magnetic_order": "none"}, "notes_on_the_results": {"notes": ["At Ru3 the asymmetry is so near 1 that the quadrupole coupling and Vzz have no sign.", "By Löwdin's projections, Ru1's d orbitals hold 7.39 electrons, and dxy + dx²−y² − (dxz + dyz)/2 − dz² is 0.00, with z along the axis of Vzz; Ru2's d orbitals hold 7.57 electrons, and dxy + dx²−y² − (dxz + dyz)/2 − dz² is −0.04, with z along the axis of Vzz; Ru3's d orbitals hold 7.47 electrons, and dxy + dx²−y² − (dxz + dyz)/2 − dz² is −0.01, with z along the axis of Vzz. These counts move charge from anions to cations, so they compare only between sites with like neighbours, and to about 0.03 electron. A positive imbalance makes Vzz more positive, but uneven p orbitals, which aren't counted, often outweigh it."]}, "run_times": {"this_property": ["r²SCAN single point with electric field gradients, 2 runs (8 atoms): 18 s (1,400 k-points) and 30 s (2,808 k-points) on 16 vCPUs (AMD EPYC).", "r²SCAN single point (8 atoms, 640 k-points): 51 s on 4 vCPUs (AMD EPYC).", "Together these used 16 vCPU-minutes."]}}